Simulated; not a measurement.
{"formula": "Y3SiTe2", "space_group": "C2/c", "property": "relaxed structure and formation energy", "method": {"name": "r²SCAN+rVV10", "program": "dft"}, "notes": ["A learned potential took the relaxation's first steps, and DFT finished it. No distortion of lower symmetry was looked for, except any that an order of spins or orbitals brings, so the crystal may be unstable against one.", "The values with spin–orbit coupling rest on a further run, with no atom moved. All the others leave it out.", "The hull is built from a list of measured and predicted phases of these elements, in the same method. Most of those were relaxed by a learned potential and then loosely by DFT, which in a few left the potential's cell as it was.", "In our tests the cohesive energies of 22 transition metals missed by 0.4 eV per atom on average, and a compound carries its elements' errors in proportion.", "The states at the Fermi level are averaged over about 0.1 eV.", "A label such as Y1 counts that element's sites, in the structure's order.", "The formation energy is relative to hcp Y (ferromagnetic in r²SCAN+rVV10, unlike the real metal; the moments lower that metal by about 40 meV per Y atom), diamond Si and trigonal Te."], "values": {"formation_energy_eV_per_atom": -1.441, "energy_above_hull_meV_per_atom": 20, "cohesive_energy_eV_per_atom": 5.25, "band_gap_eV": 0.0, "states_at_fermi_level_per_eV_per_atom": 0.31, "unenhanced_sommerfeld_coefficient_mJ_per_K2_per_mol_of_atoms": 0.74, "density_g_per_cm3": 5.49, "volume_Å3_per_atom": 27.73, "magnetic_order": "none", "formation_energy_with_spin_orbit_eV_per_atom": -1.435, "band_gap_with_spin_orbit_eV": 0.0, "states_at_fermi_level_with_spin_orbit_per_eV_per_atom": 0.31, "dimensions_of_bonding": 3, "is_polar": false, "nearest_neighbours_Å": {"Y–Si": 2.87, "Y–Te": 3.04}, "neighbours": {"Y1": "2 Si at 2.97 Å and 4 Te at 3.04 Å", "Y2": "2 Si at 2.87 Å and 4 Te at 3.04 to 3.23 Å", "Si": "6 Y (4 at 2.87 and 2 at 2.97 Å) [octahedron, angles 82 to 94°]", "Te1": "6 Y (2 at 3.04, 2 at 3.09 and 2 at 3.16 Å) [TeY₆ octahedron, angles 80 to 96°]", "Te2": "6 Y (4 at 3.04 and 2 at 3.23 Å) [TeY₆ octahedron, angles 82 to 99°]"}, "shortest_distances_of_other_pairs_Å": {"Y–Y": 3.76}, "lowest_mixture_of_other_formulas": [{"formula": "Y4SiTe3", "space_group": "P2/c", "share_of_atoms": 0.667, "formation_energy_eV_per_atom": -1.498, "structure_is_by_analogy": true}, {"formula": "Y2SiTe", "space_group": "R-3m", "share_of_atoms": 0.333, "formation_energy_eV_per_atom": -1.309, "structure_is_from": "Alexandria"}], "energy_above_that_mixture_meV_per_atom": -6}, "structure": {"cell": {"a": 7.508, "b": 12.785, "c": 7.364, "beta": 109.68}, "sites": [["Y", "4c", 0.25, 0.25, 0], ["Y", "8f", 0.2155, 0.0733, 0.4952], ["Si", "4e", 0, 0.9104, 0.25], ["Te", "4e", 0, 0.259, 0.25], ["Te", "4e", 0, 0.5809, 0.25]], "relaxed_in": "r²SCAN+rVV10", "before_relaxation": {"source": "a calculated one from the Alexandria database", "space_group": "C2/c", "cell": {"a": 7.542, "b": 12.843, "c": 7.388, "beta": 109.66}, "sites": [["Y", "4c", 0.25, 0.25, 0], ["Y", "8f", 0.2141, 0.0728, 0.4942], ["Si", "4e", 0, 0.9099, 0.25], ["Te", "4e", 0, 0.2597, 0.25], ["Te", "4e", 0, 0.5807, 0.25]]}}, "notes_on_the_results": {"notes": ["Through its 4 Te, Y1 shares edges with 4 Y, and corners with 12 Y (Y–Te–Y 86 to 176°). Through its 4 Te, Y2 shares edges with 5 Y, and corners with 10 Y (Y–Te–Y 80 to 177°). That count leaves out Si.", "The crystal lies 20 meV per atom above another structure of this formula, one built by analogy with a form of Nd₃SiTe₂, in space group Fddd. That structure has a formation energy of −1.460 eV per atom and 27.8 Å³ per atom, and is listed with 24 atoms in its primitive cell. On its own mesh of k-points, that structure's gap is zero in r²SCAN+rVV10.", "No lower state came from starting with parallel spins."], "on_the_method": {"known_error": "On compounds with a large volume per atom in our tests, it missed measured formation enthalpies by 0.06 eV per atom and volumes by 1.7% on average. Its competing phases and elements may have used any of our builds. Put on one zero, their energies agreed within 0.13 meV per atom in nine of ten, but about one magnetic run in fifty ended in another state."}}, "run_times": {"relaxation_and_ground_state": ["The learned potential PET-MAD, first guess at the structure, which DFT may not use (12 atoms): 11 s on 4 vCPUs (Intel Xeon).", "r²SCAN+rVV10 single point (12 atoms, 3×3×3 k-mesh, spin-polarised): 17 s on 4 vCPUs (Intel Xeon).", "r²SCAN+rVV10 single point, 4 runs (12 atoms): from 7 s (96 k-points, spin-polarised, light settings) to 11 s (96 k-points, light settings) on 16 vCPUs, summing to 35 s.", "r²SCAN+rVV10 relaxation (12 atoms, 5×5×5 k-mesh, 5 steps): 11 s on 16 vCPUs (AMD EPYC).", "r²SCAN+rVV10 single point with band energies (12 atoms, 135 k-points, bands at 209 k-points): 22 s on 16 vCPUs (AMD EPYC).", "r²SCAN+rVV10 single point with density of states (12 atoms, 4×4×4 k-mesh, 8×8×8 k-mesh for the density of states): 15 s on 16 vCPUs (Intel Xeon).", "r²SCAN+rVV10+SOC single point with density of states (12 atoms, 4×4×4 k-mesh, 8×8×8 k-mesh for the density of states): 59 s on 16 vCPUs (Intel Xeon).", "Together these used 40 vCPU-minutes."]}}